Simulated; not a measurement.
{"formula": "Zr2CoIrBi2", "space_group": "Pm", "property": "electric field gradients and quadrupole couplings", "method": {"name": "r²SCAN", "program": "dft", "known_error": "These runs use's own PAW data, which differ from the ground state's."}, "notes": ["Spin–orbit coupling is left out, which can move the gradients at and beside Ir and Bi. In our tests it moved some heavy elements' by next to nothing, and Bi's in Bi₂Se₃ by over half.", "The remaining notes are on the crystal's structure and ground state.", "r²SCAN puts the magnetic metals Cr, Fe and Co too low in energy beside many of their compounds, so one that has been made can seem unstable, most of all where that element is among its competing phases.", "Without spin–orbit coupling, the gap in r²SCAN of a compound of Pb, Bi or Po can be far wider than the real one, as it is in PbTe and Bi₂Te₃.", "With spin–orbit coupling a gap in r²SCAN is usually too narrow, so it needn't be nearer the real one than the gap without."], "caution": "Some of these results are doubtful; see the notes after them.", "structure": {"cell": {"a": 7.75, "b": 4.468, "c": 14.82, "beta": 99.89}, "sites": [["Zr", "1a", 0, 0, 0], ["Zr", "1a", 0.2449, 0, 0.7489], ["Zr", "1a", 0.4934, 0, 0.4922], ["Zr", "1a", 0.7517, 0, 0.2504], ["Zr", "1b", 0.2468, 0.5, 0.2509], ["Zr", "1b", 0.4946, 0.5, 0.9998], ["Zr", "1b", 0.7474, 0.5, 0.7481], ["Zr", "1b", 0.9971, 0.5, 0.492], ["Co", "1a", 0.0617, 0, 0.188], ["Co", "1a", 0.308, 0, 0.9374], ["Co", "1a", 0.8102, 0, 0.4324], ["Co", "1b", 0.3079, 0.5, 0.432], ["Ir", "1a", 0.5576, 0, 0.6834], ["Ir", "1b", 0.0587, 0.5, 0.6838], ["Ir", "1b", 0.5606, 0.5, 0.1872], ["Ir", "1b", 0.8104, 0.5, 0.9373], ["Bi", "1a", 0.1224, 0, 0.3718], ["Bi", "1a", 0.3618, 0, 0.1217], ["Bi", "1a", 0.6111, 0, 0.8751], ["Bi", "1a", 0.8684, 0, 0.614], ["Bi", "1b", 0.1324, 0.5, 0.8766], ["Bi", "1b", 0.3688, 0.5, 0.6146], ["Bi", "1b", 0.6246, 0.5, 0.3776], ["Bi", "1b", 0.8848, 0.5, 0.1286]], "relaxed_in": "r²SCAN", "starting_structure": "a calculated one from the Open Quantum Materials Database"}, "values": {"sites": {"Zr1": {"Vzz_1e21_V_per_m2": 2.5, "asymmetry": 0.7, "isotope": "91Zr", "quadrupole_coupling_size_MHz": 10.6, "highest_NQR_line_MHz": 2.96}, "Zr2": {"Vzz_1e21_V_per_m2": 2.16, "asymmetry": 0.1, "isotope": "91Zr", "quadrupole_coupling_size_MHz": 9.2, "highest_NQR_line_MHz": 2.76}, "Zr3": {"Vzz_1e21_V_per_m2": -1.65, "asymmetry": 0.38, "isotope": "91Zr", "quadrupole_coupling_size_MHz": 7.04, "highest_NQR_line_MHz": 2.06}, "Zr4": {"Vzz_1e21_V_per_m2": -2.08, "asymmetry": 0.87, "isotope": "91Zr", "quadrupole_coupling_size_MHz": 8.83, "highest_NQR_line_MHz": 2.39}, "Zr5": {"Vzz_1e21_V_per_m2": -2.08, "asymmetry": 0.36, "isotope": "91Zr", "quadrupole_coupling_size_MHz": 8.84, "highest_NQR_line_MHz": 2.59}, "Zr6": {"Vzz_1e21_V_per_m2": -2.38, "asymmetry": 0.9, "isotope": "91Zr", "quadrupole_coupling_size_MHz": 10.1, "highest_NQR_line_MHz": 2.73}, "Zr7": {"Vzz_1e21_V_per_m2": -0.38, "asymmetry": 0.08, "isotope": "91Zr", "quadrupole_coupling_size_MHz": 1.63, "highest_NQR_line_MHz": 0.487}, "Zr8": {"Vzz_1e21_V_per_m2": -1.57, "asymmetry": 0.33, "isotope": "91Zr", "quadrupole_coupling_size_MHz": 6.67, "highest_NQR_line_MHz": 1.96}, "Co1": {"Vzz_1e21_V_per_m2": -0.26, "asymmetry": 0.74, "isotope": "59Co", "quadrupole_coupling_size_MHz": 2.67, "highest_NQR_line_MHz": 0.54}, "Co2": {"Vzz_1e21_V_per_m2": -0.24, "asymmetry": 0.08, "isotope": "59Co", "quadrupole_coupling_size_MHz": 2.48, "highest_NQR_line_MHz": 0.53}, "Co3": {"Vzz_1e21_V_per_m2": -1.2, "asymmetry": 0.14, "isotope": "59Co", "quadrupole_coupling_size_MHz": 12.2, "highest_NQR_line_MHz": 2.61}, "Co4": {"Vzz_1e21_V_per_m2": -0.96, "asymmetry": 0.06, "isotope": "59Co", "quadrupole_coupling_size_MHz": 9.75, "highest_NQR_line_MHz": 2.09}, "Ir1": {"Vzz_1e21_V_per_m2": 2.2, "asymmetry": 0.23, "isotope": "191Ir", "quadrupole_coupling_size_MHz": 43.5, "highest_NQR_line_MHz": 21.9}, "Ir2": {"Vzz_1e21_V_per_m2": 2.87, "asymmetry": 0.07, "isotope": "191Ir", "quadrupole_coupling_size_MHz": 56.5, "highest_NQR_line_MHz": 28.3}, "Ir3": {"Vzz_1e21_V_per_m2": -0.39, "asymmetry": 0.06, "isotope": "191Ir", "quadrupole_coupling_size_MHz": 7.77, "highest_NQR_line_MHz": 3.89}, "Ir4": {"Vzz_1e21_V_per_m2": 0.82, "asymmetry": 0.64, "isotope": "191Ir", "quadrupole_coupling_size_MHz": 16.2, "highest_NQR_line_MHz": 8.65}, "Bi1": {"Vzz_1e21_V_per_m2": -4.33, "asymmetry": 0.18, "Vzz_axis": "towards a neighbouring Co", "isotope": "209Bi", "quadrupole_coupling_size_MHz": 44.2, "highest_NQR_line_MHz": 7.34}, "Bi2": {"Vzz_1e21_V_per_m2": -7.24, "asymmetry": 0.88, "Vzz_axis": "at 24° to its shortest bond (to Co)", "isotope": "209Bi", "quadrupole_coupling_size_MHz": 73.9, "highest_NQR_line_MHz": 11.5}, "Bi3": {"Vzz_1e21_V_per_m2": -7.37, "asymmetry": 0.35, "Vzz_axis": "towards a neighbouring Co", "isotope": "209Bi", "quadrupole_coupling_size_MHz": 75.2, "highest_NQR_line_MHz": 12.4}, "Bi4": {"Vzz_1e21_V_per_m2": -6.7, "asymmetry": 0.04, "Vzz_axis": "towards a neighbouring Co", "isotope": "209Bi", "quadrupole_coupling_size_MHz": 68.3, "highest_NQR_line_MHz": 11.4}, "Bi5": {"Vzz_1e21_V_per_m2": -8.43, "asymmetry": 0.96, "Vzz_axis": "along b", "isotope": "209Bi", "quadrupole_coupling_size_MHz": 86.0, "highest_NQR_line_MHz": 13.2}, "Bi6": {"Vzz_1e21_V_per_m2": -3.77, "asymmetry": 0.27, "Vzz_axis": "towards a neighbouring Co", "isotope": "209Bi", "quadrupole_coupling_size_MHz": 38.5, "highest_NQR_line_MHz": 6.37}, "Bi7": {"Vzz_1e21_V_per_m2": 3.23, "asymmetry": 0.53, "Vzz_axis": "towards a neighbouring Ir", "isotope": "209Bi", "quadrupole_coupling_size_MHz": 32.9, "highest_NQR_line_MHz": 5.36}, "Bi8": {"Vzz_1e21_V_per_m2": -7.35, "asymmetry": 0.74, "Vzz_axis": "along b", "isotope": "209Bi", "quadrupole_coupling_size_MHz": 75.0, "highest_NQR_line_MHz": 11.9}}}, "ground_state": {"method": "r²SCAN", "program": "dft", "energy_above_hull_meV_per_atom": 15, "magnetic_order": "none"}, "notes_on_the_results": {"notes": ["The gradients are for atoms at rest. Vzz is the tensor's principal value of largest size. A coupling is the size of eQVzz/h, for the isotope's tabulated quadrupole moment Q (Stone, IAEA, INDC(NDS)-0833, 2021, and for Bi arXiv:2503.19488). A site's number counts its element's sites in the structure's order.", "By Löwdin's projections in the DFT code, Bi3's p orbital along the axis of Vzz holds 1.23 electrons, and the two across it 1.20 each on average; Bi5's p orbital along the axis of Vzz holds 1.24 electrons, and the two across it 1.21 each on average; Bi8's p orbital along the axis of Vzz holds 1.24 electrons, and the two across it 1.21 each on average. These counts move charge from anions to cations, so they compare only between sites with like neighbours, and to about 0.03 electron. In our tests an imbalance of under 0.2 electron followed the gradient poorly.", "The gradient at Ir1, Ir2, Ir3 and Ir4 is less sure than the known error says.", "Where the asymmetry is near 1, Vzz's sign and axis say little.", "The remaining notes are on the crystal's structure and ground state.", "The ground state's band edges weren't searched for again with spin–orbit coupling, so its gap with that may be too wide."]}, "run_times": {"this_property": ["r²SCAN single point with electric field gradients (24 atoms, 84 k-points): 3.5 min on 4 vCPUs (Intel Xeon).", "r²SCAN single point (24 atoms, 84 k-points): 76 s on 16 vCPUs (AMD EPYC).", "Together these used 34 vCPU-minutes."]}}